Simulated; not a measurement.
{"formula": "CuTiF6", "space_group": "P-1", "property": "effective masses", "method": {"name": "r²SCAN without spin–orbit coupling or phonons, as the bare bands' conductivity masses, averaged over each edge's carriers at 300 K", "program": "The DFT code and BoltzTraP2 26.3.1", "known_error": "We have no test on magnets or on bands as narrow as its electrons' and holes', whose masses depend strongly on the functional, and whose real carriers often hop as small polarons."}, "notes": ["A carrier's mass is the harmonic mean over directions.", "The distance to the next band is the least at one k-point, among the states within 0.1 eV of the edge.", "The moments are held in their order, which a real crystal may have lost at 300 K. Another order, even of nearly the same energy, can halve or double a heavy mass.", "Values are capped at 50 mₑ. A heavier mass is only rough, and the interpolation's noise can make it far too light.", "The remaining notes are on the crystal's structure and ground state.", "r²SCAN can choose the wrong magnetic order, or give one to a crystal that really has none."], "caution": "Some of these results are doubtful; see the notes after them.", "values": {"electron_mass_mₑ": 18, "electron_masses_by_direction_mₑ": {"at 2° from c": 7.8, "at 3° from a": 25, "normal to the ac plane": "over 50"}, "electron_density_of_states_mass_mₑ": 18, "effective_density_of_conduction_states_at_300_K_per_cm3": 1.9e+21, "distance_to_the_next_conduction_band_of_its_spin_eV": 1.44, "hole_mass_mₑ": 19, "hole_masses_by_direction_mₑ": {"at 28° from the normal to the bc plane": 9.6, "at 8° from c": 22, "at 31° from a": "over 50"}, "hole_density_of_states_mass_mₑ": 13, "effective_density_of_valence_states_at_300_K_per_cm3": 1.2e+21, "distance_to_the_next_valence_band_of_its_spin_eV": 0.82}, "structure": {"cell": {"a": 4.99, "b": 5.098, "c": 5.292, "alpha": 62.46, "beta": 89.75, "gamma": 61.79}, "sites": [["Cu", "1a", 0, 0, 0], ["Ti", "1f", 0.5, 0, 0.5], ["F", "2i", 0.1445, 0.1122, 0.2495], ["F", "2i", 0.2476, 0.1194, 0.7429], ["F", "2i", 0.3985, 0.4529, 0.2724]], "relaxed_in": "r²SCAN", "starting_structure": "a calculated one from the Materials Project"}, "ground_state": {"method": "r²SCAN", "program": "dft", "energy_above_hull_meV_per_atom": 0, "magnetic_order": "antiferromagnetic"}, "notes_on_the_results": {"notes": ["Electrons: 7.83 mₑ at 2° from c, 25.0 at 3° from a and 3800 normal to the ac plane, with a harmonic mean of 17.9. Their density-of-states mass, with all bands and valleys, is 17.6 mₑ. At the edge's own wavevector, the next band of its spin lies 1.55 eV higher. Among the states within 0.1 eV of the edge, that vertical distance falls to about 1.44 eV.", "Holes: 9.60 mₑ at 28° from the normal to the bc plane, 22.5 at 8° from c and 180 at 31° from a, with a harmonic mean of 19.4. Their density-of-states mass, with all bands and valleys, is 12.9 mₑ. At the edge's own wavevector, the next band of its spin lies 0.84 eV lower. Among the states within 0.1 eV of the edge, that vertical distance falls to about 0.82 eV.", "The gap of these bands, 1.17 eV, is well under HSE06's, 4.56, but HSE06 can overstate the gaps of such compounds, so either may be the nearer.", "The magnetic cell is twice as large as the crystal's primitive cell. That folds the bands, so the next band can be the same one, brought from another wavevector.", "The remaining notes are on the crystal's structure and ground state.", "Learned potentials relaxed some other structures of this formula and put them higher, and DFT didn't calculate them, so one may still be lower.", "Without a U, the gap in r²SCAN of a compound with moments on an open d shell can be several times too narrow."]}, "run_times": {"this_property": ["r²SCAN single point with band energies, 4 runs (16 atoms, 196 k-points, spin-polarised): from 27 s (bands at 63 k-points) to 45 s (bands at 320 k-points) on 16 vCPUs (AMD EPYC), summing to 2.4 min.", "BoltzTraP2, band interpolation and Boltzmann transport (16 atoms, 4 bands, 173 irreducible k-points): 5 s on 4 vCPUs (Intel Xeon).", "Together these used 39 vCPU-minutes."]}}